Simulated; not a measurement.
{"formula": "CsTl2U3S8", "space_group": "Cm", "property": "band gap", "method": {"name": "HSE06, without phonons or spin–orbit coupling", "program": "dft", "known_error": "We have no test on such magnets, and in our tests on four magnetic dioxides of actinides HSE06 missed the measured gap by 0.3 eV on average."}, "notes": ["The least direct gap is taken within one spin.", "Spin–orbit coupling, which is left out, may narrow this gap.", "In our tests on 202 insulators with thallium, it took 0.15 eV off the gap in the median, and up to 1.0.", "HSE06 with spin–orbit coupling isn't set up here for magnets.", "Coordinates of k are in the reciprocal axes of the conventional cell.", "The remaining notes are on the crystal's structure and ground state.", "A partly filled 5f shell has several states in r²SCAN, and a calculation can end in one that is up to 0.1 eV per atom above the lowest, with another gap and another ranking of the magnetic orders. An order of the 5f electrons can distort a crystal far more here than it really does: in our tests it strained a cubic one by 3.5%.", "The ground state's moments on uranium are the spins alone, without the orbital moments that spin–orbit coupling brings. The real moments on uranium, and their order, may be quite different, or they may vanish.", "r²SCAN puts the filled 5f levels of uranium too high and the empty ones too low, so the real gap may be much wider than r²SCAN's.", "The ground state's two gaps alone don't show whether spin–orbit coupling has inverted the bands.", "r²SCAN+rVV10 can choose the wrong magnetic order, or give one to a crystal that really has none."], "caution": "The crystal's structure or ground state is in some doubt; see the notes after the results.", "structure": {"cell": {"a": 13.795, "b": 8.178, "c": 10.2, "beta": 128.36}, "sites": [["Cs", "2a", 0, 0, 0], ["Tl", "2a", 0.2897, 0, 0.9618], ["Tl", "2a", 0.6254, 0, 0.1741], ["U", "2a", 0.2829, 0, 0.545], ["U", "4b", 0.0283, 0.2519, 0.5341], ["S", "2a", 0.0225, 0, 0.6937], ["S", "2a", 0.0337, 0, 0.3606], ["S", "2a", 0.5287, 0, 0.7177], ["S", "2a", 0.5378, 0, 0.3761], ["S", "4b", 0.2749, 0.2236, 0.7237], ["S", "4b", 0.2829, 0.22, 0.3557]], "relaxed_in": "r²SCAN+rVV10", "starting_structure": "a calculated one from the Alexandria database"}, "values": {"band_gap_eV": 1.5, "gap_type": "indirect", "valence_top_at": "Γ", "conduction_bottom_at": "zone-boundary point k = (0.5, 0.5, 0)", "least_direct_gap_eV": 1.56, "least_direct_gap_at": "zone-boundary point k = (1, 0, 0)", "band_gap_with_spin_orbit_eV": null}, "ground_state": {"method": "r²SCAN+rVV10", "program": "dft", "energy_above_hull_meV_per_atom": 68, "band_gap_eV": 0.3, "band_gap_with_spin_orbit_eV": 0.18, "magnetic_order": "ferromagnetic", "kind_of_order_is_decided_in_this_method": false}, "notes_on_the_results": {"notes": ["Both edges belong to the majority spin.", "The remaining notes are on the crystal's structure and ground state.", "The crystal's relaxation moved far from the starting structure.", "The crystal's relaxation began in space group R3m with 14 atoms in the primitive cell, and didn't keep that symmetry."]}, "run_times": {"this_property": ["HSE06 single point with band energies, 2 runs (14 atoms, 18 k-points, bands at 6 k-points, spin-polarised): 56 min each on 16 vCPUs (Intel Xeon).", "PBEsol+U single point, 2 runs (14 atoms, 9 k-points, spin-polarised): 50 s to 2.8 min each on 4 vCPUs (Intel Xeon).", "PBEsol+U search for the lowest filling of the orbitals (14 atoms, 9 k-points, spin-polarised, light settings): 7.6 min on 4 vCPUs (Intel Xeon).", "Together these used 31 vCPU-hours."]}}